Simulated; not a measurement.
{"formula": "BaLa5Cr5TiO18", "space_group": "P3", "property": "Bader charges", "method": {"name": "r²SCAN+U (U = 1 eV on Cr and 1.4 eV on Ti), with Bader's analysis of the density", "program": "our DFT code", "known_error": "In our tests on over 100 crystals, our DFT code's and VASP's mean charges of an element differed by 0.01 e in the median, and by about 0.3 e at most, in perchlorates, where our DFT code's match a calculation with all the electrons."}, "notes": ["A Bader charge is not an oxidation state: in a salt it's usually smaller, and in an alloy it also counts how the atoms share the space.", "Our own script averages the atoms' charges, and gives any maximum of the density on a bond between two like atoms of a non-metal or metalloid to those atoms.", "The remaining notes are on the crystal's structure and ground state.", "In our tests on oxides, the gap in r²SCAN with a U missed measured ones by 0.5 eV on average, and was about as often too wide as too narrow.", "r²SCAN+U can choose the wrong magnetic order, or give one to a crystal that really has none."], "structure": {"cell": {"a": 5.551, "c": 26.812}, "sites": [["Ba", "1a", 0, 0, 0], ["Ba", "1b", "1/3", "2/3", 0.1711], ["La", "1a", 0, 0, 0.2569], ["La", "1a", 0, 0, 0.5044], ["La", "1a", 0, 0, 0.7518], ["La", "1b", "1/3", "2/3", 0.4221], ["La", "1b", "1/3", "2/3", 0.6694], ["La", "1b", "1/3", "2/3", 0.915], ["La", "1c", "2/3", "1/3", 0.0838], ["La", "1c", "2/3", "1/3", 0.3394], ["La", "1c", "2/3", "1/3", 0.587], ["La", "1c", "2/3", "1/3", 0.8352], ["Cr", "1a", 0, 0, 0.129], ["Cr", "1a", 0, 0, 0.3804], ["Cr", "1a", 0, 0, 0.6278], ["Cr", "1a", 0, 0, 0.8756], ["Cr", "1b", "1/3", "2/3", 0.2979], ["Cr", "1b", "1/3", "2/3", 0.5454], ["Cr", "1b", "1/3", "2/3", 0.7926], ["Cr", "1c", "2/3", "1/3", 0.4629], ["Cr", "1c", "2/3", "1/3", 0.7104], ["Cr", "1c", "2/3", "1/3", 0.9588], ["Ti", "1b", "1/3", "2/3", 0.0434], ["Ti", "1c", "2/3", "1/3", 0.2123], ["O", "3d", 0.0005, 0.4376, 0.5039], ["O", "3d", 0.0008, 0.563, 0.7512], ["O", "3d", 0.1036, 0.7707, 0.5864], ["O", "3d", 0.1065, 0.3321, 0.3387], ["O", "3d", 0.1076, 0.3343, 0.8342], ["O", "3d", 0.1203, 0.7852, 0.0867], ["O", "3d", 0.3334, 0.2291, 0.4215], ["O", "3d", 0.3336, 0.1041, 0.6689], ["O", "3d", 0.3349, 0.1456, 0.1727], ["O", "3d", 0.3428, 0.2304, 0.915], ["O", "3d", 0.4498, 0.4394, 0.258], ["O", "3d", 0.4777, 0.0002, 0.0031]], "relaxed_in": "r²SCAN+U (U = 1 eV on Cr and 1.4 eV on Ti)", "starting_structure": "a calculated one from the Materials Project"}, "values": {"mean_charges_e": {"Ba": 1.55, "La": 2.15, "Cr": 1.86, "Ti": 2.35, "O": -1.33}, "mean_basin_volumes_Å3": {"Ba": 19.6, "La": 17.4, "Cr": 7.4, "Ti": 6.7, "O": 11.5}}, "ground_state": {"method": "r²SCAN+U", "program": "our DFT code", "energy_above_hull_meV_per_atom": 10, "magnetic_order": "ferrimagnetic"}, "notes_on_the_results": {"notes": ["The remaining notes are on the crystal's structure and ground state.", "The crystal's relaxation began in space group P1 with 60 atoms in the primitive cell, and ended within 0.03 Å of the higher symmetry of space group P3.", "Its opposed Cr moments are equal, as in an antiferromagnet, and it counts as ferrimagnetic only because no symmetry relates their sites."]}, "run_times": {"this_property": ["Our DFT code, r²SCAN+U single point with Bader charges (60 atoms, 98 k-points, spin-polarised): 8.3 min on 32 vCPUs (AMD EPYC)."]}}